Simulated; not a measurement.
{"title": "Selective deposition: binding and first reactions of BuSH [butanethiol] on amorphous Si₃N₄ with 4.3 NH₂ and 4.3 NH per nm²", "notation": "A star marks what is bound to the surface.", "series": [{"series": "Selective deposition: BuSH [butanethiol] on each surface", "what_changes": "the surface"}, {"series": "Selective deposition: each inhibitor on amorphous Si₃N₄ with 4.3 NH₂ and 4.3 NH per nm²", "what_changes": "the inhibitor"}], "method": {"slab": "The slab was cut from a glass that learned NEP potentials quenched from the melt, and that r²SCAN+rVV10 relaxed to zero stress. Its lower part is held, and the cut bonds there are capped with H. The learned PET-MAD-S 1.6 annealed both the glass and the slab's top, and r²SCAN+rVV10 then chose among several forms. For this record DFT relaxed all but the 39 held atoms of the slab's 105 (Si₃₁N₄₆H₂₈), in a periodic cell of 10.73 by 10.87 Å at 87° (1.16 nm²) that is 30 Å high.", "dft": "Plane-wave PAW DFT, with a cutoff of 510 eV (around which the plane waves fade out), the Γ point alone, Gaussian smearing of 0.01 eV and a dipole correction. Each gas is one molecule in a box, at the same cutoff. Structures were converged on r²SCAN+rVV10's own forces, to 0.03 eV/Å unless a doubt says otherwise, by our optimiser, in which a learned potential only chooses the next point. Each energy is then a single point with a search for lower electronic states, magnetic ones included. The values in HSE06-D3(BJ), optB88-vdW, rev-vdW-DF2 and ωB97M-V are such single points on r²SCAN+rVV10's structures, and not those methods' own minima or saddles.", "search_for_poses": "Poses of the whole molecule were proposed by the learned potential PET-MAD-S 1.6.0 and another learned potential, from 240 starts and by brief heating. DFT relaxed 7 of the lowest. The bound state is the lowest that stayed whole, of those and of the reactions' own starts, and a lower one may exist.", "search_for_reactions": "The sorts of reaction were chosen by rule, from the molecule's groups and the face's sites. Each was searched with the potential PET-MAD (PET-MAD-S 1.6, learned from r²SCAN without spin), with D3(BJ) added, from many docked starts at a few sites of each kind and from the lowest poses, by climbing from half-made bonds and by driving them. A second search with a learned potential proposed further paths. DFT followed the likeliest paths of the likeliest sorts, going by their tops and by how firmly their products are held. A product is its own path's, and a lower one may lie at another site. A saddle has a negative curvature in DFT, and was followed down on both sides. No barrier was searched for between the gas, the bound state and a path's own start. A lower path, or another reaction altogether, may exist.", "warnings": "The optimiser's points go through the program's interface for dynamics, which can warn of a trajectory's energy whenever the search jumps to an unrelated structure. A real change of electronic state at a given structure shows against its single point, and is then listed as a doubt.", "states": "All of these are r²SCAN+rVV10's, unless a key names another method. An atom's number is its place in the cell, and a bonded neighbour is any atom within about 1.3 times the sum of the covalent radii, which at a saddle can be a mere contact. Energies count from the surface before the step, with any arriving gas far away. An imaginary wavenumber is from DFT's curvature along a direction that the optimiser's model gave, so its size is a lower limit. A slab's gap and edges are those of the whole thin slab at its k-points, surface states and underside included, so they aren't the material's own. Where a molecule has no bound empty level, its LUMO is a state of its box. The dipole is the whole cell's, and is positive where its positive end is on top. Lists of vibrations hold the other atoms still, and so can give a smaller imaginary one. Positions are those of the molecule and the atoms that hold it, with the vacuum along +z."}, "known_errors": ["This method's transition states missed our check against measurements: r²SCAN+rVV10 put 18 of 19, mostly of small molecules on silicon and metals, lower against the gas than experiments do, and was off by 0.38 eV on average (76% of their mean size, or 3.7 decades in a rate at 250 °C), and rev-vdW-DF2 by 0.30 eV (59%). A second check judged r²SCAN+rVV10's mean errors by pass marks that we fixed beforehand. Its measurements are mostly of small molecules, and its desorptions mostly of weakly bound ones, near 200 K. The 55 free-energy barriers to desorption from metals were 22% off, mostly too high, which passes, but is no better than guessing one value for all (rev-vdW-DF2 was 30% off, mostly too low, and misses). Without Au and Ag r²SCAN+rVV10's error is 32%, which would miss. The 31 on bare oxides and graphite were 18% off, which passes (rev-vdW-DF2 was 29% off, and misses). The 20 prefactors of desorption were 1.5 decades off, mostly too high, which only just passes, but is no better than guessing one value for all. The 16 free-energy barriers to a first reaction on metals were 26% off, mostly too low, which misses (rev-vdW-DF2 was 26% off, mostly too low, and misses). The 14 free-energy barriers to a layer's decomposition on metals were 51% off, mostly too high, which misses, and is no better than guessing one value for all (rev-vdW-DF2 was 50% off, and misses). The worst was four times too high, in a perfect layer that left its fragments no free site, and 3 more layers gave no value. The 10 chances that a precursor reacts at a collision were 4.2 decades off, too high in 8, which misses, and is no better than guessing one value for all (rev-vdW-DF2 was 4.0 decades off, too high in 8, and misses). About half of those references are our estimates from the dose that saturates a face, whereas the calculation is for its best site. The 12 chances that H₂ or CH₄ reacts at a collision with a metal were 1.6 decades off, too high in 12, which passes (rev-vdW-DF2 was 1.0 decades off, too high in 10, and passes). The 43 full layers' densities were 27% off, which misses. On metals the outcome was right for 42 of 43 molecules that react on heating, and 18 of 27 that leave whole, which misses. Another 5 of its slowest cases hadn't ended. No rate was checked for a precursor of Mo, Ru or Hf, on a native oxide, or for any precursor on a layer.", "In r²SCAN+rVV10, 39 bound states moved by 0.02 eV on average (1% of the binding), and by 0.2 eV at most. The tops of 34 fastest reactions moved by 0.11 eV (11% of the barrier): four were lower by 0.1 to 0.5 eV, and three were higher, the worst by 0.8 and 1.2 eV. Once a slower reaction's top fell by 0.5 eV, which made it the fastest. Both searches share their potentials and their rules for sites, so they can miss the same path.", "Outside the rates, energies are electronic ones, extrapolated to no smearing, with no zero-point, thermal or entropy terms and no spin–orbit coupling. They hold for this slab and coverage, and the slab's size wasn't varied for this case.", "The face is one ideal slab, without steps, defects or impurities other than any that its description names, and it carries one such molecule in each cell.", "These are calculated steps on ideal slabs, and no forecast of whether or where a film grows, even where the methods agree. A rule that we built on such steps called 22 of 50 published cases of selective deposition rightly (44%), where always saying “no selectivity” gets 25.", "The Si₃N₄ slab isn't in its lowest form. The values here count from the slab as it was prepared, unless they say otherwise."], "doubts": ["This is one patch of 1.2 nm² of one glass, whose sites differ from each other and from other patches'. Its top has tetrahedra that share an edge, which may be unusually reactive."], "binding": {"value": {"quantity": "adsorption energy, which is negative where it binds. With its sign turned it's the barrier to desorption, if none lies in the way of adsorption", "eV": {"r²SCAN+rVV10": -0.77, "HSE06-D3(BJ)": -0.88, "optB88-vdW": -0.87, "rev-vdW-DF2": -0.71, "ωB97M-V": -0.77}, "agreement": "The slab's 5 methods with dispersion agree on the sign, and span 0.17 eV, or 22% of r²SCAN+rVV10's value."}, "relaxed_poses_above_the_lowest_in_r²SCAN+rVV10_eV": "0.00, 0.00, 0.01, 0.02, 0.07, 0.07, 0.08. These are the relaxations' own energies, before any search for a lower magnetic state.", "held_by": "1 hydrogen bond between its H and the face's N and 1 hydrogen bond between its S and the face's H", "shortest_distances_Å": {"its H to the face's N": 2.03, "its S to the face's H": 2.5}, "states": {"the surface alone": {"bonded_neighbours_Å": {"N97": "H98 1.01, H99 1.01, Si63 1.72", "H101": "N100 1.01"}, "bader_charges_e": {"N97": -1.57, "H101": 0.38}, "gap_eV": {"r²SCAN+rVV10": 3.77, "HSE06-D3(BJ)": 4.4}, "band_edges_from_the_vacuum_eV": {"r²SCAN+rVV10": {"highest_filled": -4.53, "lowest_empty": -0.76}, "HSE06-D3(BJ)": {"highest_filled": -5.15, "lowest_empty": -0.75}}, "dipole_e_Å": 0.48}, "the free molecule": {"bonded_neighbours_Å": {"S110": "H120 1.34, C109 1.82", "H120": "S110 1.34"}, "bader_charges_e": {"S110": 0.0, "H120": -0.06}, "homo_lumo_gap_eV": {"r²SCAN+rVV10": 5.37, "HSE06-D3(BJ)": 5.76}}, "the bound molecule": {"bonded_neighbours_Å": {"N97": "H98 1.01, H99 1.01, Si63 1.74", "H101": "N100 1.02", "S110": "H120 1.37, C109 1.82", "H120": "S110 1.37"}, "bader_charges_e": {"N97": -1.53, "H101": 0.4, "S110": -0.18, "H120": 0.11, "sum over the atoms from the gas": -0.04}, "gap_eV": {"r²SCAN+rVV10": 3.87, "HSE06-D3(BJ)": 4.56}, "dipole_e_Å": 0.33}}, "vibrations": {"method": "r²SCAN+rVV10, harmonic, with imaginary wavenumbers written as negative", "moving_atoms": "C4H12NS", "zero_point_energy_less_the_reactants_eV": 0.04, "wavenumbers_per_cm": [3582, 3484, 3088, 3084, 3079, 3047, 3027, 3025, 3013, 3003, 2990, 2324, 1547, 1501, 1493, 1486, 1479, 1453, 1398, 1377, 1327, 1323, 1308, 1249, 1232, 1146, 1113, 1063, 1028, 990, 901, 892, 879, 763, 737, 717, 663, 652, 522, 401, 395, 335, 255, 243, 190, 170, 151, 137, 99, 80, 62, 49, 37, 18]}, "positions_Å": "Si63 1.46 4.25 12.38; N97 1.56 4.99 13.95; H98 1.11 5.89 14.03; H99 1.28 4.39 14.71; N100 7.06 7.67 14.03; H101 6.40 6.93 14.27; C106 1.22 9.25 17.58; C107 2.56 9.04 16.88; C108 2.86 7.57 16.60; C109 4.10 7.41 15.75; S110 4.55 5.68 15.38; H111 0.40 8.91 16.95; H112 1.18 8.69 18.52; H113 1.05 10.30 17.81; H114 3.37 9.46 17.49; H115 2.57 9.60 15.94; H116 2.97 7.02 17.54; H117 2.01 7.11 16.09; H118 4.98 7.82 16.26; H119 4.00 7.94 14.80; H120 3.43 5.39 14.63"}, "reactions": [{"sort": "condensation of its S–H with the face's N–H group", "equation": "NH₂* + BuSH → SBu* + NH₃", "reacting_bonds": {"where_the_path's_search_began": "in place of an NH₂ bonded to one Si", "bonds_to_form": ["H120–N103", "Si71–S110"], "bonds_to_break": ["S110–H120"], "bonds_free_to_break_or_stay": ["Si71–N103"]}, "outcome": "Two saddles were found on the path. The product has a lower form, which a learned potential found and DFT relaxed, and the way to it wasn't calculated.", "values": [{"quantity": "barrier, from the bound molecule to the highest saddle", "eV": {"r²SCAN+rVV10": 1.05, "HSE06-D3(BJ)": 1.03, "optB88-vdW": 1.01, "rev-vdW-DF2": 0.96, "ωB97M-V": 1.07}, "agreement": "The slab's 5 methods with dispersion span 0.11 eV, or 10% of r²SCAN+rVV10's value."}, {"quantity": "energy of the highest saddle, from the reactants apart", "eV": {"r²SCAN+rVV10": 0.28, "HSE06-D3(BJ)": 0.14, "optB88-vdW": 0.14, "rev-vdW-DF2": 0.25, "ωB97M-V": 0.3}, "agreement": "The slab's 5 methods with dispersion agree on the sign, and span 0.16 eV, or 57% of r²SCAN+rVV10's value."}, {"quantity": "reaction energy with all the products on the surface, from the reactants apart", "eV": {"r²SCAN+rVV10": -0.73, "HSE06-D3(BJ)": -0.9, "optB88-vdW": -0.87, "rev-vdW-DF2": -0.73, "ωB97M-V": -0.75}, "agreement": "The slab's 5 methods with dispersion agree on the sign, and span 0.17 eV, or 23% of r²SCAN+rVV10's value."}, {"quantity": "reaction energy with the by-product in the gas, from the reactants apart", "eV": {"r²SCAN+rVV10": -0.19, "HSE06-D3(BJ)": -0.34, "optB88-vdW": -0.29, "rev-vdW-DF2": -0.22, "ωB97M-V": -0.2}, "agreement": "The slab's 5 methods with dispersion agree on the sign, and span 0.15 eV, or 79% of r²SCAN+rVV10's value."}, {"quantity": "the same, with the product in its settled form", "eV": {"r²SCAN+rVV10": -0.32, "HSE06-D3(BJ)": -0.46, "optB88-vdW": -0.42, "rev-vdW-DF2": -0.33, "ωB97M-V": -0.36}, "agreement": "The slab's 5 methods with dispersion agree on the sign, and span 0.14 eV, or 44% of r²SCAN+rVV10's value."}, {"quantity": "desorption energy of the by-product, which includes the surface's relaxation afterwards, with no barrier searched for", "eV": {"r²SCAN+rVV10": 0.54, "HSE06-D3(BJ)": 0.56, "optB88-vdW": 0.57, "rev-vdW-DF2": 0.51, "ωB97M-V": 0.55}, "agreement": "The slab's 5 methods with dispersion agree on the sign, and span 0.06 eV, or 11% of r²SCAN+rVV10's value."}], "states": [{"state": "the path's start", "is": "a minimum", "energy_eV": -0.61, "lengths_Å": {"H120–N103": 2.06, "Si71–S110": 4.22, "S110–H120": 1.37, "Si71–N103": 1.73}, "bonded_neighbours_Å": {"Si71": "N103 1.73, N66 1.75, N70 1.78, N58 1.81", "N103": "H104 1.01, H105 1.01, Si71 1.73", "S110": "H120 1.37, C109 1.83", "H120": "S110 1.37"}, "bader_charges_e": {"Si71": 3.18, "N103": -1.53, "S110": -0.17, "H120": 0.1, "sum over the atoms from the gas": -0.03}, "gap_eV": {"r²SCAN+rVV10": 3.85, "HSE06-D3(BJ)": 4.49}, "dipole_e_Å": 0.47}, {"state": "saddle 1", "is": "a saddle", "energy_eV": 0.28, "lengths_Å": {"H120–N103": 1.02, "Si71–S110": 2.84, "S110–H120": 2.42, "Si71–N103": 1.86}, "angles_deg": {"S110–H120–N103": 119, "Si71–N103–H120": 110, "H120–S110–Si71": 54, "N103–Si71–S110": 78}, "imaginary_wavenumber_per_cm": 100, "bonded_neighbours_Å": {"Si71": "N66 1.73, N70 1.75, N103 1.86, N58 1.88", "N103": "H120 1.02, H105 1.03, H104 1.04, Si71 1.86", "S110": "C109 1.83", "H120": "N103 1.02"}, "bader_charges_e": {"Si71": 3.11, "N103": -1.42, "S110": -0.63, "H120": 0.45}, "gap_eV": {"r²SCAN+rVV10": 2.98, "HSE06-D3(BJ)": 3.57}, "dipole_e_Å": 0.16}, {"state": "intermediate 1", "is": "a minimum", "energy_eV": 0.03, "lengths_Å": {"H120–N103": 1.01, "Si71–S110": 2.27, "S110–H120": 2.64, "Si71–N103": 2.01}}, {"state": "saddle 2", "is": "a saddle", "energy_eV": 0.12, "lengths_Å": {"H120–N103": 1.01, "Si71–S110": 2.2, "S110–H120": 2.73, "Si71–N103": 2.55}, "angles_deg": {"S110–H120–N103": 94, "Si71–N103–H120": 110, "H120–S110–Si71": 75, "N103–Si71–S110": 77}, "imaginary_wavenumber_per_cm": 111, "bonded_neighbours_Å": {"Si71": "N70 1.79, N66 1.79, N58 1.86, S110 2.20", "N103": "H120 1.01, H104 1.02, H105 1.02", "S110": "C109 1.83, Si71 2.20", "H120": "N103 1.01"}, "bader_charges_e": {"Si71": 3.0, "N103": -1.16, "S110": -0.72, "H120": 0.36}, "gap_eV": {"r²SCAN+rVV10": 3.76, "HSE06-D3(BJ)": 4.42}, "dipole_e_Å": 0.36}, {"state": "the path's end", "is": "a minimum", "energy_eV": -0.73, "lengths_Å": {"H120–N103": 1.02, "Si71–S110": 2.17, "S110–H120": 3.27, "Si71–N103": 4.75}, "bonded_neighbours_Å": {"Si71": "N66 1.75, N70 1.77, N58 1.80, S110 2.17", "N103": "H104 1.01, H120 1.02, H105 1.02", "S110": "C109 1.84, Si71 2.17", "H120": "N103 1.02"}, "bader_charges_e": {"Si71": 3.06, "N103": -1.1, "S110": -0.79, "H120": 0.36}, "gap_eV": {"r²SCAN+rVV10": 3.78, "HSE06-D3(BJ)": 4.41}, "dipole_e_Å": 0.46}, {"state": "the surface after the step", "is": "a minimum", "lengths_Å": {"Si71–S110": 2.16}, "bonded_neighbours_Å": {"Si71": "N66 1.75, N70 1.77, N58 1.81, S110 2.16", "S110": "C109 1.83, Si71 2.16"}, "bader_charges_e": {"Si71": 3.06, "S110": -0.79}, "gap_eV": {"r²SCAN+rVV10": 3.84, "HSE06-D3(BJ)": 4.51}, "band_edges_from_the_vacuum_eV": {"r²SCAN+rVV10": {"highest_filled": -4.74, "lowest_empty": -0.9}, "HSE06-D3(BJ)": {"highest_filled": -5.37, "lowest_empty": -0.86}}, "dipole_e_Å": 0.35}, {"state": "the leaving gas", "is": "a molecule of NH₃", "lengths_Å": {"H120–N103": 1.01}, "bonded_neighbours_Å": {"N103": "H120 1.01, H105 1.01, H104 1.01", "H120": "N103 1.01"}, "bader_charges_e": {"N103": -1.05, "H120": 0.35}, "homo_lumo_gap_eV": {"r²SCAN+rVV10": 6.23, "HSE06-D3(BJ)": 6.76}}, {"state": "the settled product", "bonded_neighbours_Å": {"Si71": "N66 1.75, N70 1.78, N58 1.80, S110 2.16", "S110": "C109 1.83, Si71 2.16"}, "bader_charges_e": {"Si71": 3.06, "S110": -0.77}, "gap_eV": {"r²SCAN+rVV10": 3.87, "HSE06-D3(BJ)": 4.53}, "dipole_e_Å": 0.38}], "vibrations_at_its_top": {"method": "r²SCAN+rVV10, harmonic, with imaginary wavenumbers written as negative", "moving_atoms": "C4H14N2SSi", "zero_point_energy_less_the_reactants_eV": 0.12, "wavenumbers_per_cm": [3567, 3457, 3424, 3293, 3077, 3062, 3040, 3029, 3021, 2998, 2990, 2974, 2968, 2951, 1635, 1575, 1541, 1500, 1492, 1479, 1464, 1460, 1388, 1373, 1329, 1322, 1313, 1283, 1239, 1217, 1103, 1073, 1059, 1009, 960, 908, 897, 887, 871, 805, 751, 677, 663, 650, 619, 590, 561, 474, 396, 361, 321, 300, 292, 281, 260, 246, 228, 182, 170, 131, 121, 96, 71, 53, 38, -106]}, "positions_Å": {"saddle 1": "N58 -0.22 1.36 12.26; N66 2.17 2.69 12.53; N70 2.36 -0.07 13.32; Si71 1.36 1.37 13.29; N103 0.33 1.14 14.82; H104 -0.49 1.79 14.74; H105 0.01 0.17 14.81; C106 6.90 -0.21 16.28; C107 5.41 -0.05 15.99; C108 4.71 0.81 17.03; C109 3.26 1.13 16.70; S110 3.08 2.34 15.34; H111 7.41 0.76 16.20; H112 7.06 -0.58 17.30; H113 7.39 -0.90 15.60; H114 4.93 -1.04 15.95; H115 5.26 0.40 15.01; H116 4.75 0.28 18.00; H117 5.26 1.75 17.16; H118 2.76 1.51 17.59; H119 2.75 0.20 16.41; H120 0.89 1.36 15.65", "the surface after the step": "N58 -0.24 1.36 12.27; N66 2.21 2.69 12.60; N70 2.35 -0.04 13.31; Si71 1.27 1.37 13.26; C106 5.22 1.46 16.94; C107 3.99 1.04 16.13; C108 2.78 0.81 17.03; C109 1.52 0.38 16.29; S110 0.72 1.71 15.32; H111 5.05 2.41 17.45; H112 5.45 0.71 17.70; H113 6.10 1.57 16.31; H114 4.20 0.13 15.56; H115 3.74 1.81 15.38; H116 3.03 0.02 17.75; H117 2.58 1.71 17.61; H118 0.76 0.06 17.00; H119 1.72 -0.46 15.62"}}, {"sort": "scission of its S–H bond", "equation": "BuSH → SBu* + H*, by S–H scission, opening one of the face's Si–N bonds", "reacting_bonds": {"where_the_path's_search_began": "with the molecule's H brought to an NH bonded to two Si, and its S to a Si atom bonded to four N and one Si, across the bond between those", "bonds_to_form": ["H120–N72", "S110–Si59"], "bonds_to_break": ["S110–H120", "N72–Si59"]}, "outcome": "Three saddles were found on the path.", "values": [{"quantity": "barrier, from the bound molecule to the highest saddle", "eV": {"r²SCAN+rVV10": 0.77, "HSE06-D3(BJ)": 0.73, "optB88-vdW": 0.76, "rev-vdW-DF2": 0.71, "ωB97M-V": 0.77}, "agreement": "The slab's 5 methods with dispersion span 0.06 eV, or 8% of r²SCAN+rVV10's value."}, {"quantity": "energy of the highest saddle, from the reactants apart", "eV": {"r²SCAN+rVV10": 0.0, "HSE06-D3(BJ)": -0.15, "optB88-vdW": -0.11, "rev-vdW-DF2": 0.0, "ωB97M-V": 0.0}, "agreement": "The slab's 5 methods with dispersion span 0.15 eV."}, {"quantity": "reaction energy with all the products on the surface, from the reactants apart", "eV": {"r²SCAN+rVV10": -0.73, "HSE06-D3(BJ)": -0.81, "optB88-vdW": -0.85, "rev-vdW-DF2": -0.67, "ωB97M-V": -0.73}, "agreement": "The slab's 5 methods with dispersion agree on the sign, and span 0.18 eV, or 25% of r²SCAN+rVV10's value."}], "notes": ["Where two minima follow each other on the path, the saddle between them wasn't located. They can differ in conformation or in bonding."], "states": [{"state": "saddle 3", "is": "a saddle", "energy_eV": 0.0, "lengths_Å": {"H120–N72": 1.01, "S110–Si59": 2.37, "S110–H120": 2.76, "N72–Si59": 2.21}, "angles_deg": {"S110–H120–N72": 81, "Si59–N72–H120": 109, "H120–S110–Si59": 63, "N72–Si59–S110": 75}, "imaginary_wavenumber_per_cm": 125, "bonded_neighbours_Å": {"Si59": "N49 1.74, N55 1.76, N50 1.79, N72 2.21, S110 2.37", "N72": "H90 1.01, H120 1.01, Si69 1.74, Si59 2.21", "S110": "C109 1.84, Si59 2.37", "H120": "N72 1.01"}, "bader_charges_e": {"Si59": 3.04, "N72": -1.58, "S110": -0.68, "H120": 0.4, "sum over the atoms from the gas": -0.3}, "gap_eV": {"r²SCAN+rVV10": 3.73, "HSE06-D3(BJ)": 4.31}, "dipole_e_Å": 0.43}, {"state": "the path's end", "is": "a minimum", "energy_eV": -0.73, "lengths_Å": {"H120–N72": 1.01, "S110–Si59": 2.2, "S110–H120": 3.22, "N72–Si59": 3.48}, "bonded_neighbours_Å": {"Si59": "N55 1.71, N50 1.71, N49 1.72, S110 2.20", "N72": "H90 1.01, H120 1.01, Si69 1.71", "S110": "C109 1.84, Si59 2.20", "H120": "N72 1.01"}, "bader_charges_e": {"Si59": 3.11, "N72": -1.55, "S110": -0.78, "H120": 0.37, "sum over the atoms from the gas": -0.36}, "gap_eV": {"r²SCAN+rVV10": 3.9, "HSE06-D3(BJ)": 4.56}, "dipole_e_Å": 0.38}]}], "rates": {"about": "Rates are by transition-state theory, from each named method's energies on r²SCAN+rVV10's structures, with a value for each temperature. The spread is the range of the methods' logarithms. rev-vdW-DF2 and optB88-vdW are close kin, so their agreement shows little. Gases are ideal, with their translation, rigid rotation, symmetry number and spin. Calculated vibrations are r²SCAN+rVV10's harmonic ones, of the whole molecule and of the surface's light atoms that it engages. A small imaginary one counts as real, and any under 50 cm⁻¹ is raised to that. Estimated vibrations come from a rule of ours, which turns a gas's rigid motions into soft vibrations and is fitted to calculated ones, so their prefactors are only typical ones. On 919 calculated states, most of them outside that fit, it misses the free energy's thermal part by 12% on average (about 13-fold in a rate at 280 °C), and by far more with bulky ligands, so it's shifted to match a like calculated state where there is one. Every site is taken to cover 0.2 nm², to match the calculated one, to ignore its neighbours and to trap each molecule that strikes it while it's empty. Desorption follows from that by detailed balance. “At once” marks a constant over kT/h, about 10¹³ s⁻¹, where this theory fails and no spread is given. A reaction's rate is how fast an unreacted site is converted for good, if that were its only reaction. A product can fall back until its by-product leaves, or until a further step uses it up, which is assumed to take a second. Only the time that a site spends unreacted is counted, so a rate can exceed that step's. The rate includes the wait for a molecule, so it can't exceed the collisions, and methods that all reach that limit may still differ on the barrier. Tunnelling, other conformers and a weakly bound molecule's free gliding are left out, so the spread isn't the whole error. These are single steps on an ideal face, and not rates of growth.", "celsius": [150, 250, 350, 450], "gas_pressure_Pa": 10, "log10_collisions_with_a_site_per_second": [4.4, 4.4, 4.3, 4.3], "the_whole_molecule": {"vibrations": "calculated", "entropy_of_adsorption_J_per_mol_K_at_250_C_and_1_bar": -176, "desorption": {"log10_prefactor_per_second_at_250_C": 17.4, "arrhenius_activation_energy_eV_at_250_C": {"r²SCAN+rVV10": 0.67, "rev-vdW-DF2": 0.61, "optB88-vdW": 0.77, "HSE06-D3(BJ)": 0.78, "ωB97M-V": 0.67}, "log10_rate_constant_per_second": {"r²SCAN+rVV10": [9.4, 10.9, 11.9, 12.7], "rev-vdW-DF2": [10.1, 11.5, 12.4, 13.1], "optB88-vdW": [8.2, 9.9, 11.1, 12.0], "HSE06-D3(BJ)": [8.0, 9.8, 11.0, 11.9], "ωB97M-V": [9.4, 10.9, 11.9, 12.7], "spread": [2.1, 1.7, 1.4, 1.2]}}, "log10_share_of_sites_taken_if_it_did_not_react": {"r²SCAN+rVV10": [-4.9, -6.5, -7.6, -8.3], "rev-vdW-DF2": [-5.6, -7.1, -8.1, -8.8], "optB88-vdW": [-3.7, -5.6, -6.8, -7.6], "HSE06-D3(BJ)": [-3.6, -5.5, -6.7, -7.6], "ωB97M-V": [-4.9, -6.5, -7.6, -8.3], "spread": [2.0, 1.6, 1.4, 1.2]}}, "reactions": [{"equation": "NH₂* + BuSH → SBu* + NH₃", "vibrations": "calculated", "over_its_transition_state_from_the_bound_molecule": {"log10_prefactor_per_second_at_250_C": 11.6, "arrhenius_activation_energy_eV_at_250_C": {"r²SCAN+rVV10": 1.11, "rev-vdW-DF2": 1.02, "optB88-vdW": 1.07, "HSE06-D3(BJ)": 1.09, "ωB97M-V": 1.13}, "log10_rate_constant_per_second": {"r²SCAN+rVV10": [-1.7, 0.9, 2.6, 3.8], "rev-vdW-DF2": [-0.6, 1.7, 3.3, 4.4], "optB88-vdW": [-1.2, 1.2, 2.9, 4.1], "HSE06-D3(BJ)": [-1.4, 1.1, 2.8, 4.0], "ωB97M-V": [-1.9, 0.7, 2.5, 3.7], "spread": [1.3, 1.0, 0.8, 0.7]}}, "log10_reverse_rate_constant_per_second": {"r²SCAN+rVV10": [-1.1, 1.2, 2.7, 3.8], "rev-vdW-DF2": [-0.7, 1.5, 3.0, 4.0], "optB88-vdW": [-1.0, 1.2, 2.8, 3.9], "HSE06-D3(BJ)": [-1.4, 0.9, 2.5, 3.6], "ωB97M-V": [-1.4, 0.9, 2.5, 3.6], "spread": [0.7, 0.6, 0.5, 0.4]}, "desorption_of_its_by_product": {"log10_prefactor_per_second_at_250_C": 14.9, "arrhenius_activation_energy_eV_at_250_C": {"r²SCAN+rVV10": 0.43, "rev-vdW-DF2": 0.4, "optB88-vdW": 0.46, "HSE06-D3(BJ)": 0.45, "ωB97M-V": 0.43}, "log10_rate_constant_per_second": {"r²SCAN+rVV10": [9.7, 10.7, 11.4, 11.8], "rev-vdW-DF2": [10.1, 11.0, 11.6, 12.1], "optB88-vdW": [9.4, 10.4, 11.1, 11.6], "HSE06-D3(BJ)": [9.5, 10.6, 11.3, 11.7], "ωB97M-V": [9.7, 10.7, 11.4, 11.8], "spread": [0.7, 0.6, 0.5, 0.5]}}, "log10_chance_that_a_colliding_molecule_reacts_before_it_leaves": {"r²SCAN+rVV10": [-11.0, -10.1, -9.4, -8.8], "rev-vdW-DF2": [-10.7, -9.8, -9.1, -8.7], "optB88-vdW": [-9.4, -8.7, -8.3, -7.9], "HSE06-D3(BJ)": [-9.4, -8.7, -8.3, -7.9], "ωB97M-V": [-11.2, -10.2, -9.5, -9.0], "spread": [1.8, 1.5, 1.2, 1.1]}, "log10_rate_per_site_per_second_if_it_were_the_only_reaction": {"r²SCAN+rVV10": [-6.6, -5.7, -5.0, -4.5], "rev-vdW-DF2": [-6.3, -5.4, -4.8, -4.3], "optB88-vdW": [-5.0, -4.3, -3.9, -3.6], "HSE06-D3(BJ)": [-5.0, -4.4, -3.9, -3.6], "ωB97M-V": [-6.8, -5.8, -5.1, -4.6], "spread": [1.8, 1.5, 1.2, 1.0]}}, {"equation": "BuSH → SBu* + H*, by S–H scission, opening one of the face's Si–N bonds", "note": "By r²SCAN+rVV10 at 150 °C its product mostly falls back, so its rate rests on the assumed further step, and would be higher if that is quicker.", "vibrations": "calculated and estimated", "over_its_transition_state_from_the_bound_molecule": {"log10_prefactor_per_second_at_250_C": 12.1, "log10_rate_constant_per_second": {"r²SCAN+rVV10": [2.0, 4.0, 5.3, 6.2], "rev-vdW-DF2": [2.7, 4.5, 5.8, 6.6], "optB88-vdW": [2.1, 4.0, 5.3, 6.3], "HSE06-D3(BJ)": [2.5, 4.3, 5.6, 6.5], "ωB97M-V": [2.0, 3.9, 5.3, 6.2], "spread": [0.7, 0.6, 0.5, 0.4]}}, "log10_rate_per_site_per_second_if_it_were_the_only_reaction": {"r²SCAN+rVV10": [-6.9, -8.3, -9.3, -9.9], "rev-vdW-DF2": [-7.5, -8.8, -9.7, -10.3], "optB88-vdW": [-5.4, -7.1, -8.2, -9.1], "HSE06-D3(BJ)": [-5.9, -7.5, -8.6, -9.3], "ωB97M-V": [-6.8, -8.3, -9.2, -9.9], "spread": [2.1, 1.7, 1.5, 1.2]}}]}, "run_times": ["placing of the adsorbate's starts, by geometry alone: 3 s on 4 vCPUs (AMD EPYC).", "relaxations with a learned potential, and not DFT, 2 runs (120 atoms): 3 to 52 s each on one shared H100.", "anneals by molecular dynamics, and relaxations with a learned potential, and not DFT, 3 runs (116 to 120 atoms): 42 to 67 s each on one shared H100.", "search for poses with the learned potential PET-MAD-S 1.6.0 and D3 (120 atoms): 1,459 s on 16 vCPUs (AMD EPYC).", "r²SCAN+rVV10 relaxation, with the learned potential PET-MAD choosing the steps, 13 runs (105 to 120 atoms): 30 to 91 s each on 16 vCPUs (AMD EPYC).", "r²SCAN+rVV10 single point, with a search for lower electronic states, 20 runs (105 to 120 atoms): 35 to 65 s each on 16 vCPUs (AMD EPYC, Intel Xeon).", "r²SCAN+rVV10 relaxation of a molecule in the DFT code, with the learned potential PET-MAD choosing the steps, 2 runs (4 to 15 atoms): 20 to 24 s each on 8 vCPUs (AMD EPYC).", "r²SCAN+rVV10 single point of a molecule in the DFT code, with a search for lower electronic states, 2 runs (4 to 15 atoms): 18 to 36 s each on 8 vCPUs (AMD EPYC).", "search for the step's paths with the learned potential PET-MAD and D3(BJ), 2 runs (120 atoms): 6,899 to 10,936 s each on 16 vCPUs (AMD EPYC).", "first guesses at the step's saddles with the learned potential PET-MAD and D3(BJ), 2 runs (120 atoms): 336 to 420 s each on 16 vCPUs (Intel Xeon).", "searches for saddles and their ends with a learned potential, and not DFT, 6 runs (120 atoms): 32 to 309 s each on one shared H100.", "turning groups about their bonds, with no energies, 2 runs: 2 to 3 s each on 4 vCPUs (AMD EPYC).", "checks of the proposed structures with the learned potential PET-MAD and D3(BJ), 2 runs (120 atoms): 158 to 177 s each on 8 vCPUs (AMD EPYC).", "r²SCAN+rVV10 search for saddles and their ends in the DFT code, with the learned potential PET-MAD choosing the steps, 3 runs (120 atoms): 776 to 1,285 s each on 16 vCPUs (AMD EPYC).", "rev-vdW-DF2 single point of a molecule in the DFT code, with a search for lower electronic states, 2 runs (4 to 15 atoms): 17 to 18 s each on 8 vCPUs (AMD EPYC).", "optB88-vdW single point of a molecule in the DFT code, with a search for lower electronic states, 2 runs (4 to 15 atoms): 10 to 19 s each on 8 vCPUs (AMD EPYC).", "HSE06-D3(BJ) single point of a molecule in the DFT code, with a search for lower electronic states, 2 runs (4 to 15 atoms): 16 to 35 s each on 8 vCPUs (AMD EPYC).", "ωB97M-V single point of a molecule in the DFT code, with a search for lower electronic states, 2 runs (4 to 15 atoms): 28 to 89 s each on 8 vCPUs (AMD EPYC).", "rev-vdW-DF2 single point, with a search for lower electronic states, 3 runs (105 to 120 atoms): 24 to 40 s each on 16 vCPUs (AMD EPYC).", "optB88-vdW single point, with a search for lower electronic states, 3 runs (105 to 120 atoms): 27 to 31 s each on 16 vCPUs (AMD EPYC).", "HSE06-D3(BJ) single point, with a search for lower electronic states, 3 runs (105 to 120 atoms): 12 to 18 s each on one H200.", "ωB97M-V single point, with a search for lower electronic states, 3 runs (105 to 120 atoms): 23 to 27 s each on one H200.", "rev-vdW-DF2 single points on 5 structures in the DFT code, with a search for lower electronic states, 2 runs (120 atoms): 146 to 267 s each on 16 vCPUs (AMD EPYC).", "optB88-vdW single points on 5 structures in the DFT code, with a search for lower electronic states, 2 runs (120 atoms): 193 to 238 s each on 16 vCPUs (AMD EPYC).", "HSE06-D3(BJ) single points on 5 structures in the DFT code, with a search for lower electronic states, 2 runs (120 atoms): 54 to 68 s each on one H200.", "ωB97M-V single points on 5 structures in the DFT code, with a search for lower electronic states, 2 runs (120 atoms): 100 to 118 s each on one H200.", "r²SCAN+rVV10 force constants by finite differences in the DFT code, 14 runs (105 to 120 atoms): 129 to 567 s each on 16 vCPUs (AMD EPYC, Intel Xeon).", "r²SCAN+rVV10 force constants by finite differences in the DFT code, 2 runs (4 to 15 atoms): 70 to 335 s each on 8 vCPUs (AMD EPYC)."]}